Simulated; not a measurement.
{"formula": "HfTiSnO6", "space_group": "P4_2nm", "property": "relaxed structure and formation energy", "method": {"name": "r²SCAN", "program": "dft", "known_error": "On oxides and halides in our tests, it missed measured formation enthalpies by 0.07 eV per atom and volumes by 1% on average. Its competing phases and elements may have used one too. Put on one zero, their energies agreed within 0.13 meV per atom in nine of ten, but about one magnetic run in fifty ended in another state."}, "notes": ["A learned potential took the relaxation's first steps, and DFT finished it. No distortion of lower symmetry was looked for, except any that an order of spins or orbitals brings, so the crystal may be unstable against one.", "The values with spin–orbit coupling rest on a further run, with no atom moved. All the others leave it out.", "The hull is built from a list of measured and predicted phases of these elements, in the same method. Most of those were relaxed by a learned potential and then loosely by DFT, which in a few left the potential's cell as it was.", "In our tests the cohesive energies of 22 transition metals missed by 0.4 eV per atom on average, and a compound carries its elements' errors in proportion.", "A label such as O1 counts that element's sites, in the structure's order.", "Our list of phases has no other structure of this formula, so none was compared.", "The gap in r²SCAN is typically 20 to 30% too narrow, by our tests."], "values": {"formation_energy_eV_per_atom": -2.948, "energy_above_hull_meV_per_atom": 51, "cohesive_energy_eV_per_atom": 6.43, "band_gap_eV": 2.48, "gap_is_direct": true, "least_direct_gap_eV": 2.48, "density_g_per_cm3": 6.96, "volume_Å3_per_atom": 11.69, "magnetic_order": "none", "formation_energy_with_spin_orbit_eV_per_atom": -2.944, "band_gap_with_spin_orbit_eV": 2.48, "least_direct_gap_with_spin_orbit_eV": 2.48, "dimensions_of_bonding": 3, "is_polar": true, "nearest_neighbours_Å": {"Ti–O": 1.95, "Sn–O": 2.06, "Hf–O": 2.08}, "neighbours": {"Hf": "6 O (4 at 2.08 and 2 at 2.09 Å) [HfO₆ octahedron, angles 76 to 101°]", "Ti": "6 O (2 at 1.95, 2 at 1.98 and 2 at 1.99 Å) [TiO₆ octahedron, angles 80 to 99°]", "Sn": "6 O (4 at 2.06 and 2 at 2.07 Å) [SnO₆ octahedron, angles 76 to 100°]", "O1": "1 Ti at 1.95 Å, 1 Sn at 2.06 Å and 1 Hf at 2.08 Å", "O2": "1 Ti at 1.99 Å, 1 Sn at 2.06 Å and 1 Hf at 2.08 Å", "O3": "1 Ti at 1.98 Å, 1 Sn at 2.07 Å and 1 Hf at 2.09 Å"}, "shortest_distances_of_other_pairs_Å": {"Hf–Ti": 3.11, "Hf–Sn": 3.13, "Ti–Sn": 3.14}, "lowest_mixture_of_other_formulas": [{"formula": "HfO2", "space_group": "P2_1/c", "share_of_atoms": 0.333, "formation_energy_eV_per_atom": -3.802, "structure_is_from": "the Materials Project"}, {"formula": "SnO2", "space_group": "P4_2/mnm", "share_of_atoms": 0.333, "formation_energy_eV_per_atom": -1.869, "structure_is_from": "the Materials Project"}, {"formula": "TiO2", "space_group": "I4_1/amd", "share_of_atoms": 0.333, "formation_energy_eV_per_atom": -3.326, "structure_is_from": "the Materials Project"}], "energy_above_that_mixture_meV_per_atom": 51}, "structure": {"cell": {"a": 4.736, "c": 9.382}, "sites": [["Hf", "2a", 0, 0, 0], ["Ti", "2a", 0, 0, 0.3316], ["Sn", "2a", 0, 0, 0.6667], ["O", "4c", 0.1919, 0.1919, 0.1747], ["O", "4c", 0.1902, 0.1902, 0.4944], ["O", "4c", 0.2044, 0.2044, 0.8323]], "relaxed_in": "r²SCAN", "before_relaxation": {"source": "a calculated one from the Alexandria database", "space_group": "P4_2nm", "cell": {"a": 4.785, "c": 9.447}, "sites": [["Hf", "2a", 0, 0, 0], ["Ti", "2a", 0, 0, 0.3314], ["Sn", "2a", 0, 0, 0.6668], ["O", "4c", 0.1904, 0.1904, 0.1744], ["O", "4c", 0.1913, 0.1913, 0.4941], ["O", "4c", 0.204, 0.204, 0.834]]}}, "notes_on_the_results": {"notes": ["Through its 6 O, Hf shares edges with 1 Ti and 1 Sn, and corners with 4 Ti and 4 Sn. Through its 6 O, Ti shares edges with 1 Hf and 1 Sn, and corners with 4 Hf and 4 Sn. Through its 6 O, Sn shares edges with 1 Hf and 1 Ti, and corners with 4 Hf and 4 Ti.", "The formation energy is relative to hcp Hf, ω-Ti (lower in r²SCAN than its usual form), grey Sn and O₂ molecules.", "The TiO₂ in the mixture lies 14 meV per atom below its usual form, which is in space group P4_2/mnm (COD 9001681).", "No moments survive from a start with parallel spins.", "The band gap is direct, at Γ."]}, "run_times": {"relaxation_and_ground_state": ["The learned potential PET-MAD, first guess at the structure, which DFT may not use (18 atoms): 14 s on 4 vCPUs (AMD EPYC).", "r²SCAN single point, 3 runs (18 atoms): from 12 s (36 k-points) to 27 s (192 k-points) on 4 vCPUs (AMD EPYC), summing to 66 s.", "r²SCAN relaxation (18 atoms, 75 k-points, 6 steps): 26 s on 4 vCPUs (AMD EPYC).", "r²SCAN single point with band energies (18 atoms, 75 k-points, bands at 58 k-points): 11 s on 16 vCPUs (AMD EPYC).", "r²SCAN single point with band energies (18 atoms, 75 k-points, bands at 3 k-points): 18 s on 4 vCPUs (AMD EPYC).", "r²SCAN+SOC single point with band energies (18 atoms, 36 k-points, bands at 10 k-points): 17 s on 16 vCPUs (AMD EPYC).", "Together these used 16 vCPU-minutes."]}}